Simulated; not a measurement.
{"formula": "CsScV2O7", "space_group": "C2", "property": "refractive index and optical absorption", "method": {"name": "r²SCAN by independent particles, moved to HSE06's gap, without excitons, local fields, phonons or spin–orbit coupling", "program": "dft", "known_error": "In our tests on 54 crystals with direct gaps over 1.2 eV, it missed the refractive index measured below the gap by 3% on average, while Abbe numbers were about a quarter too high, and absorption near the edge was often only half the measured."}, "notes": ["The onsets share the error of HSE06's gap. In our tests on 35 oxides of early transition metals to which it gave over 4 eV, HSE06's gap was always wider than the measured one, mostly an edge of absorption, by 1.0 eV on average.", "The remaining notes are on the crystal's structure and ground state.", "In a chromate or an alkali metal's vanadate, the gap in r²SCAN can be too wide, as four were by 15 to 23% in our tests."], "caution": "The crystal's structure or ground state is in some doubt; see the notes after the results.", "structure": {"cell": {"a": 7.86, "b": 8.98, "c": 5.851, "beta": 93.62}, "sites": [["Cs", "2a", 0, 0, 0], ["Sc", "2b", 0, 0.6321, 0.5], ["V", "4c", 0.1962, 0.2912, 0.5586], ["O", "2b", 0, 0.1915, 0.5], ["O", "4c", 0.1551, 0.4663, 0.6496], ["O", "4c", 0.1756, 0.6935, 0.255], ["O", "4c", 0.1801, 0.7887, 0.6642]], "relaxed_in": "r²SCAN", "starting_structure": "a calculated one from the Open Quantum Materials Database"}, "values": {"refractive_index_at_long_wavelengths": 1.81, "electronic_permittivity": 3.26, "refractive_index_at_589_nm": 1.85, "refractive_index_at_589_nm_by_polarisation": {"at 14° from c": 1.76, "along b": 1.86, "at 11° from a": 1.92}, "birefringence_at_long_wavelengths": 0.135, "birefringence_at_589_nm": 0.152, "abbe_number": 28, "onset_of_direct_absorption_at_1_per_μm_eV": 5.09, "onset_above_band_gap_eV": 0.05, "onset_of_direct_absorption_at_10_per_μm_eV": 5.32, "direct_absorption_at_589_nm_per_μm": 0, "efficiency_of_an_ideal_solar_cell_0.5_μm_thick_by_direct_absorption_percent": 0.0}, "ground_state": {"method": "r²SCAN", "program": "dft", "energy_above_hull_meV_per_atom": 57, "magnetic_order": "none"}, "notes_on_the_results": {"notes": ["Every transition is moved up by 1.22 eV, which makes the least direct gap 5.05 eV, as in HSE06. That is also its band gap.", "The transition across r²SCAN's least direct gap, at Γ, is weak: its Kane energy 2|p|²/m is 0.18 eV, as a mean over polarisations. The first transition at that point whose mean Kane energy is 1 eV or more lies 2.70 eV higher.", "Some polarisation reaches 1 per μm at 5.05 eV, and at 5.27 eV all of them do, a spread of 0.22 eV. The first polarisation lies at 34° from a and the last at 37° from c, 89° apart.", "Up to 12 eV, the mean ε₂, smoothed by 0.1 eV, has peaks of 4.2 at 5.5 eV, 3.8 at 6.1 eV, 4.8 at 7.7 eV and 4.3 at 9.0 eV.", "The remaining notes are on the crystal's structure and ground state.", "The crystal lies 57 meV per atom above another structure of this formula, one from our own calculations in space group R3m."]}, "run_times": {"this_property": ["HSE06 single point with band energies (11 atoms, 30 k-points, bands at 5 k-points): 33 s on 16 vCPUs (Intel Xeon).", "r²SCAN single point with independent-particle optics (11 atoms, 80 k-points, 100 bands, k·p interpolation between the k-points): 1.8 min on 4 vCPUs (Intel Xeon).", "r²SCAN single point with independent-particle optics (11 atoms, 80 k-points, 1 k-point for the optics, 38 empty bands): 16 s on 4 vCPUs (AMD EPYC).", "Together these used 17 vCPU-minutes."]}}